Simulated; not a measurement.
{"material": "amorphous Hf₄₆Al₂₆La₁₅Zr₁₃ oxynitride with 34% N", "nominal_atomic_percent": {"Al": 10.26, "Hf": 18.15, "La": 5.92, "N": 20.58, "O": 39.96, "Zr": 5.13}, "how_its_cells_were_made": "The learned potential PET-MAD-S 1.6 cooled 6 melts of about 100 atoms (starting temperature 4300 to 4500 K) at 94 to 98 K/ps, with its pressure corrected to DFT's, to 45% of their starting temperature, and then to 300 K in a few ps. VASP, in r²SCAN+rVV10 without spin, then relaxed each glass's atoms and volume at 0 K. Springs kept the hot anions from pairing. So fast a quench leaves more disorder than a real glass has, and the composition may really crystallise or unmix.", "cell": "Number 1 of 6. One cell's values scatter about the glass's.", "atoms_in_the_cell": {"Al": 10, "Hf": 18, "La": 6, "N": 20, "O": 40, "Zr": 5}, "structure": {"method": "A learned potential's quench, last relaxed in r²SCAN+rVV10 by our DFT code.", "cubic_cell_side_angstrom": 10.897, "positions_angstrom": {"Al": [[4.09, 0.24, 2.79], [6.05, 10.67, 9.8], [9.4, 7.56, 7.47], [6.83, 7.06, 5.33], [4.37, 8.78, 4.29], [5.21, 1.36, 8.13], [0.6, 0.52, 10.24], [5.96, 1.1, 5.27], [0.25, 10.02, 7.43], [0.37, 5.93, 0.7]], "Hf": [[3.41, 10.74, 6.54], [5.93, 8.6, 0.84], [4.13, 6.77, 7.29], [3.75, 3.96, 9.1], [1.13, 7.65, 4.77], [9.01, 4.54, 9.27], [3.32, 3.2, 5.6], [7.13, 0.04, 2.52], [8.72, 9.84, 5.46], [6.21, 4.17, 6.56], [2.85, 9.28, 9.38], [6.23, 9.4, 7.33], [7.33, 5.66, 1.33], [7.36, 3.35, 3.87], [9.22, 5.88, 4.61], [6.73, 6.87, 9.09], [0.63, 2.27, 7.11], [0.57, 3.77, 4.01]], "La": [[5.74, 2.58, 0.71], [4.25, 5.52, 3.28], [9.81, 2.56, 1.1], [9.29, 9.03, 10.27], [1.08, 5.64, 7.8], [0.78, 0.24, 3.99]], "N": [[8.47, 7.87, 4.66], [8.03, 4.19, 0.11], [5.0, 2.56, 9.4], [7.27, 2.37, 5.7], [4.62, 1.63, 6.43], [1.32, 9.75, 10.6], [6.77, 10.37, 5.54], [4.42, 10.57, 8.55], [8.66, 6.37, 8.59], [2.63, 3.66, 3.66], [6.18, 7.22, 7.08], [0.39, 8.81, 3.1], [6.93, 0.59, 8.36], [7.38, 5.25, 5.27], [6.42, 8.89, 9.54], [3.44, 4.33, 0.29], [4.96, 5.85, 9.2], [5.33, 6.65, 1.35], [4.1, 4.73, 6.92], [6.19, 0.14, 0.68]], "O": [[0.14, 9.33, 5.72], [6.26, 4.31, 2.45], [9.02, 10.43, 3.53], [7.85, 1.93, 2.4], [2.8, 7.28, 8.91], [10.68, 2.27, 5.24], [10.32, 7.51, 0.9], [3.64, 10.5, 4.51], [9.68, 0.3, 6.81], [9.8, 0.4, 10.8], [2.02, 3.31, 8.28], [3.89, 8.66, 0.2], [0.5, 4.45, 1.7], [0.56, 2.11, 2.7], [2.48, 10.47, 2.3], [5.39, 7.3, 4.39], [2.03, 9.66, 7.52], [5.23, 9.56, 2.74], [8.68, 6.31, 2.63], [9.26, 3.98, 3.69], [1.96, 6.76, 0.92], [10.32, 6.58, 6.31], [2.33, 6.91, 6.23], [0.36, 5.93, 4.05], [4.39, 8.89, 6.26], [10.86, 5.21, 10.0], [1.34, 4.03, 6.0], [8.26, 8.88, 7.26], [7.52, 7.23, 0.13], [2.89, 7.87, 3.69], [9.93, 3.02, 8.14], [1.14, 2.01, 0.09], [5.19, 3.74, 4.76], [7.84, 9.18, 1.62], [5.64, 1.14, 3.53], [7.46, 3.66, 8.06], [0.63, 0.64, 8.45], [3.79, 1.72, 1.78], [2.05, 1.27, 5.98], [10.57, 8.58, 8.34]], "Zr": [[9.34, 8.32, 2.69], [2.26, 2.99, 1.46], [3.81, 6.4, 10.89], [8.29, 1.78, 7.39], [1.76, 8.79, 1.54]]}}, "density": {"method": "The volume that VASP's r²SCAN+rVV10 gave after the learned potential's quench.", "known_error": "It was 4% from the measured density (root mean square) in 45 oxide glasses and dense films.", "g_per_cm3": 7.31}, "thermal_conductivity": {"method": "Calculated by the harmonic theory of Allen and Feldman, in r²SCAN+rVV10 without spin, by our plane-wave PAW DFT code. That relaxed the cell's atoms again at its volume, to 0.003 eV/Å, and found its force constants by perturbation theory, at 500 eV and Γ. They were interpolated to 4×4×4 wavevectors, with the long-ranged forces of the Born charges. A mode's diffusivity sums its couplings to the others by the heat flux, and we gave that sum's delta function a Gaussian's standard deviation of 1.2 meV, which is four spacings of the lower half of the modes. The modes have Bose–Einstein statistics, and the structure is frozen at every temperature. Anharmonicity, the long free paths of sound waves, any electrons' heat and a film's interfaces are left out.", "known_error": "It usually reads low, and it failed its check on films. For about 55 bulk oxide glasses at room temperature, it gave a median 0.8 of the measured value, and 0.65 to 1.1 for eight in ten. About a quarter of those were measured as diffusivities, which we multiplied by our own heat capacities. For 19 oxide and nitride films the median was 0.8 too, but that range was 0.5 to 1.6, and it predicted the changes between one laboratory's films no better than assuming none. In–Zn and In–Ga–Zn oxides read 0.45 to 0.75, and no oxide of Hf or Zr could be checked. Other temperatures are nearly unchecked, and the cold values can be much lower still, as Si₃N₄'s was at 100 K.", "at_300_k_w_per_m_k": 0.808, "along_x_y_and_z_at_300_k_w_per_m_k": [0.776, 0.799, 0.848], "by_temperature_w_per_m_k": {"100 K": 0.391, "150 K": 0.544, "200 K": 0.66, "250 K": 0.746, "300 K": 0.808, "400 K": 0.887, "500 K": 0.931, "600 K": 0.958}}, "dielectric_response": {"method": "Perturbation theory in r²SCAN+rVV10 by our DFT code, on a shifted 2×2×2 mesh, with the ions' part from the harmonic modes at Γ. One soft mode can dominate that part in a cell.", "known_error": "These weren't themselves checked against measurements. In 356 oxide cells both constants were a median 2% above those of a method in VASP, whose static constant erred by about 25% against measured oxides. That one was 1.6 to 1.8 times too high for five of nine films with much La or Zr, and only 0.4 to 0.6 of the four highest measured constants, those of Nb₂O₅, SrTa₂O₆, LaLuO₃ and a bismuth borate.", "electronic_dielectric_constant": 5.0, "static_dielectric_constant": 19.3, "mean_born_charges_e": {"Al": 2.94, "Hf": 4.64, "La": 4.27, "N": -3.05, "O": -2.53, "Zr": 4.74}}, "run_times": ["r²SCAN+rVV10 relaxation, perturbation theory with a field and Allen–Feldman sums in our DFT code (99 atoms): 675 s on 16 vCPUs (AMD EPYC)."]}